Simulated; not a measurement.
{"formula": "Pd3Cu2Si", "space_group": "Cmmm", "property": "optical response and colour of a metal", "method": {"name": "r²SCAN", "program": "dft", "known_error": "In our tests on 21 metals, its reflectance near 633 nm missed the measured one by 4 percentage points in the median, but by 19 to 28 in copper, TiN and AuAl₂, and in an earlier test by 38 in VN."}, "notes": ["The spectrum is that of independent particles, without local fields or spin–orbit coupling. The free electrons' damping isn't calculated, but taken as 0.1 eV. The transitions between bands are smeared by 0.1 eV, and their lifetimes, which would smooth peaks and dips, are left out.", "A reflectance is a flat surface's at normal incidence, and the colour is that of its mirror reflection in daylight. They and ε are means over polarisations. The film is free-standing and has that mean ε, and the sunlight is AM1.5G. The sphere is far smaller than the wavelength, and a value for a range is a mean over photon energy.", "r²SCAN puts the filled d bands of Cu too high, so any transitions from them begin too low, in a true metal by some tenths of an eV.", "The lowest plasmon is taken as the first energy at which ε₁ rises through zero with an ε₂ under 2, or under 5 if that zero is sharp. The strongest peak of energy loss can lie far higher. Over 8 eV ε₁ often grazes zero, so the plasmon can be many eV wide, and another zero could have counted. Its energy hasn't been tested against measurement."], "structure": {"cell": {"a": 4.03, "b": 12.192, "c": 6.482}, "sites": [["Pd", "4k", 0, 0, 0.2513], ["Pd", "8n", 0, 0.3284, 0.2726], ["Cu", "2b", 0.5, 0, 0], ["Cu", "2c", 0.5, 0, 0.5], ["Cu", "4i", 0, 0.1686, 0], ["Si", "4j", 0, 0.1537, 0.5]], "relaxed_in": "r²SCAN", "starting_structure": "a calculated one from the Alexandria database"}, "values": {"unscreened_plasma_energy_of_free_electrons_eV": 5.79, "least_unscreened_plasma_energy_over_polarisations_eV": 4.93, "polarisation_of_plasmon_and_onset": "along c", "lowest_plasmon_eV": 15.86, "interband_onset_eV": null, "reflectance_percent": {"450 nm": 51, "550 nm": 58, "633 nm": 60, "650 nm": 60}, "permittivity_at_633_nm": {"ε1": -6.5, "ε2": 16}, "interband_ε2": {"0.5 eV": 58, "0.75 eV": 27, "1 eV": 20, "1.25 eV": 21, "1.5 eV": 17, "2 eV": 15, "3 eV": 8.5, "5 eV": 5.6}, "plasmonic_quality_−ε1/ε2_at_633_nm": 0.42, "colour_CIELAB": {"L*": 81, "a*": 0, "b*": 7, "C*": 7}, "sunlight_absorbed_by_an_opaque_piece_percent": 34, "daylight_through_a_10_nm_film_percent": 31, "width_of_hyperbolic_range_eV": 0.0, "absorption_of_a_small_sphere_in_water_um2_per_um3": {"400 to 700 nm": 23, "700 to 1350 nm": 5.3}, "mean_interband_ε2_from_800_to_2500_nm": 25}, "ground_state": {"method": "r²SCAN", "program": "dft", "energy_above_hull_meV_per_atom": 58, "magnetic_order": "none"}, "notes_on_the_results": {"notes": ["The free electrons' plasma energy is 5.79 eV (5.3 along a, 4.9 along b and 6.9 along c). The plasmon is given for light polarised along c, where the crystal conducts best. That polarisation's ε₁ first rises through zero at 4.42 eV, but with an ε₂ of 5.5 that is too damped to count as a plasmon. The lowest zero that is sharp, or has little loss, is the plasmon at 15.86 eV.", "For light polarised along c, the ε₂ of the transitions between bands is already over 1 at 0.3 eV, the lowest energy that is looked at, so no onset is given. A clear window, in which it stays under 1 just above the plasmon, is looked for only where the plasmon lies under 5 eV.", "At 633 nm, depending on the polarisation, it reflects 59% along a, 59% along b and 62% along c, a contrast of 3 points.", "The absorption of a small sphere of it in water has no strong, clear peak between 0.5 and 5 eV, but rises to 59 μm² per μm³ by 5 eV. The sphere's plasmon needs ε₁ near −3.5 and a small ε₂.", "From 4.19 eV to 4.42 eV, ε₁ is negative for one polarisation and positive for another. But to count as hyperbolic it has to be larger in size than ε₂ in both, and no such range is 0.05 eV wide. Within that stretch it comes nearest at 4.32 eV, where ε is −0.06 + 6.4i along a, 0.25 + 6.3i along b and −0.22 + 5.6i along c."]}, "run_times": {"this_property": ["r²SCAN single point with independent-particle optics (12 atoms, 384 k-points, 179 bands, k·p interpolation between the k-points): 2.8 min on 4 vCPUs (Intel Xeon)."]}}